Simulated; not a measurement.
{"series": "Films of Pb (space group Fm-3m) with diffuse faces", "what_changes": "the face and the current's direction", "about": "These values are gathered from the members' own records, and the series may have further members that aren't given here. A pair of members is compared in the methods that have both. The methods disagree on it if two put it in opposite orders, each by more than any stated margin, and it's otherwise too close to tell if one is within that margin. Signs are counted likewise. A percentage is null where the mean size is within the margin. Agreement between methods doesn't show that they're right.", "quantities": [{"quantity": "the resistivity at 10 nm and 295 K, in µΩ cm", "methods_and_checks": ["Plane-wave PAW DFT, on perfect crystals, each at its functional's own 0 K lattice. Each film or square line is a flawless single crystal at 295 K, with the bulk's bands, and with walls that are assumed to scatter every electron diffusely. Grain boundaries, liners, surface states and confinement are left out, so the narrowest widths only show that model's limit. It's solved in the relaxation-time approximation, in which each state takes the transport time of the nearest patch of the Fermi surface in the bulk's full Boltzmann solution for scattering by phonons. A mean is over 192 evenly spread orientations, as for long grains in series. This model passed its lab check on elemental metals' films. With diffuse faces the main method differed from 16 measured rises in resistivity of thin single-crystal films, of 6 elemental metals and nearly all from one laboratory, by 39% on average (12 too low), where our limit for passing is 50%, and gave about half of the one magnet's. It differed from 12 less certain values by a factor of 1.5 on average. An earlier study of this model missed a stricter limit on more films. Lines are unchecked. No compound has a firm check. The indices count a conventional cell whose a, b and c are 4.99, 4.99 and 4.99 Å. In r²SCAN and r²SCAN with spin–orbit coupling the program warned that its phonons hadn't converged with their meshes. Its lattice has imaginary harmonic phonons at 295 K in r²SCAN with spin–orbit coupling, of up to 1.5i meV. Whether the real crystal keeps this structure wasn't calculated."], "members": [{"member": "(001), with the current along [110]", "r²SCAN": 23.3, "PBEsol": 16.2, "RPBE": 21.6}, {"member": "(001), with the current at right angles to [110]", "r²SCAN": 23.3, "PBEsol": 16.2, "RPBE": 21.6}, {"member": "(110), with the current along [1-10]", "r²SCAN": 20.0, "PBEsol": 13.1, "RPBE": 18.1}, {"member": "(110), with the current at right angles to [1-10]", "r²SCAN": 21.8, "PBEsol": 14.6, "RPBE": 20.0}, {"member": "(111), with the current along [10-1]", "r²SCAN": 21.9, "PBEsol": 15.0, "RPBE": 20.1}, {"member": "(111), with the current at right angles to [10-1]", "r²SCAN": 21.9, "PBEsol": 15.0, "RPBE": 20.1}], "agreement": {"margin": 0.2, "all methods": {"on_each_member's_sign": {"agree": 6, "disagree": 0}, "on_each_pair's_order": {"agree": 11, "disagree": 0, "too_close_to_tell": 4}}, "PBEsol against r²SCAN": {"on_each_member's_sign": {"agree": 6, "disagree": 0}, "on_each_pair's_order": {"agree": 11, "disagree": 0, "too_close_to_tell": 4}, "mean_difference": -7.02, "mean_absolute_difference_as_percent_of_the_mean_size": 31.8, "mean_absolute_difference_in_changes_between_members_as_percent_of_their_mean_size": 11.0}, "RPBE against r²SCAN": {"on_each_member's_sign": {"agree": 6, "disagree": 0}, "on_each_pair's_order": {"agree": 11, "disagree": 0, "too_close_to_tell": 4}, "mean_difference": -1.78, "mean_absolute_difference_as_percent_of_the_mean_size": 8.1, "mean_absolute_difference_in_changes_between_members_as_percent_of_their_mean_size": 6.2}}}]}